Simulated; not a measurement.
{"formula": "CaMn3O(PO4)3", "space_group": "P2_1/m", "property": "lattice thermal conductivity", "of": {"temperature_K": 300}, "method": {"name": "the phonons' Boltzmann equation with three-phonon, four-phonon and isotope scattering but none by spins, and wave-like tunnelling between branches, on forces from r²SCAN+U", "program": "The DFT code, phono3py 4.13 and FourPhonon 1.3, with our own scripts for the force constants", "known_error": "In our test of r²SCAN near 300 K on 44 crystals that are bonded in three dimensions, it lay typically 13% above single crystals' measured values and 50% above polycrystals', and one in ten was off by a factor of 2. None of those was a metal or a magnet, or held hydrogen."}, "notes": ["The crystal is taken as perfectly ordered, and any mixing of its elements on one kind of site, as in a solid solution, would usually lower the conductivity, and greatly if their masses differ widely.", "The conductivity is a mean over directions, for the perfect lattice as it is at 0 K, whether or not that survives to this temperature.", "The force constants were fitted to the forces in 70 randomly displaced supercells, with Born charges found by perturbation theory with PBEsol+U, on the crystal as relaxed in that, with a U of 3.9 eV on Mn.", "The forces are those of the ferromagnetic state that was calculated, at 0 K. Heat that the spins carry is left out, and so is their scattering of phonons. That scattering would lower the lattice's part, above all where the spins are disordered. In our test at 300 K, MnF₂, MnO and MnTe, and NiO and Fe₂O₃ with a U, came out at 0.7 to 1.4 times their measured conductivities, but Cr₂O₃ at 3.4 times.", "The strongest bonds set the cubic forces' share, which says little of a loosely held atom.", "The carriers' medians are weighted by the heat that each mode carries, and that of the free path needn't be the product of the other two. These medians follow whichever modes still carry the heat, so more scattering can raise them.", "The carriers' speed along a direction is only its part that way, and the figures that name no direction are of the mean.", "Branches are counted from the lowest at each wavevector.", "The phonons' mesh has 105 wavevectors, and a listed mode's share of the heat is that of all its equivalent wavevectors together. The modes nearest Γ also stand for the longer waves that the mesh misses, so their shares, and those of the lowest frequencies, depend on the mesh. The four-phonon rates are sampled at random, so the lifetime and share of a mode that is scattered mostly that way can be far off.", "Tunnelling between branches is in the conductivity, and is left out of the shares of the heat and of the medians.", "An element's sites are numbered in the order in which the structure lists them.", "The heat capacity and the diffusivity too are the vibrations' alone.", "Wavevectors q are in the reciprocal axes of the conventional cell.", "The remaining notes are on the crystal's structure and ground state.", "In our tests on oxides, the gap in r²SCAN with a U missed measured ones by 0.5 eV on average, and was about as often too wide as too narrow.", "r²SCAN+U can choose the wrong magnetic order, or give one to a crystal that really has none."], "caution": "The crystal's structure or ground state is in some doubt; see the notes after the results.", "values": {"conductivity_W_per_m_K": 2.0, "conductivity_by_axis_W_per_m_K": {"a": 1.3, "b": 3.2, "c": 1.5}, "principal_conductivities_W_per_m_K": [1.2, 1.6, 3.2], "isotopically_pure_conductivity_W_per_m_K": 2.0, "conductivity_in_100_nm_grains_W_per_m_K": 1.8, "conductivity_by_axis_within_one_100_nm_grain_W_per_m_K": {"a": 1.1, "b": 3.0, "c": 1.4}, "frequency_below_which_heat_is_carried_in_100_nm_grains_cm-1": {"50%": 103, "90%": 388}, "percent_of_heat_by_the_lowest_three_branches_in_100_nm_grains": 35, "lattice_thermal_diffusivity_mm2_per_s": 0.85, "isochoric_heat_capacity_MJ_per_m3_K": 2.39, "heat_carriers": {"median_free_path_nm": 3.1, "median_speed_km_per_s": 2.6, "median_lifetime_ps": 1.4, "percent_of_heat_capacity_that_carries_half_the_heat": 1.8}, "heat_carriers_along_the_best_direction": {"median_speed_km_per_s": 2.3, "median_lifetime_ps": 1.1, "percent_of_heat_capacity_that_carries_half_the_heat": 2.5}, "heat_carriers_along_the_worst_direction": {"median_speed_km_per_s": 2.1, "median_lifetime_ps": 4.1, "percent_of_heat_capacity_that_carries_half_the_heat": 0.16}, "frequency_below_which_heat_is_carried_cm-1": {"50%": 77, "90%": 370}, "percent_of_heat_by_frequency_cm-1": {"0 to 50": 32, "50 to 100": 25, "100 to 150": 12, "150 to 200": 8, "200 to 250": 5, "250 to 300": 5, "300 to 350": 2, "350 to 400": 4, "400 to 450": 4, "over 450": 4}, "percent_of_heat_by_branch": {"1": 16, "2": 22, "3": 6, "4": 8, "5": 3, "6": 2, "7 to 120": 43}, "modes_that_carry_the_most_heat": [{"branch": 2, "at": "q = (1/5, 0, 0)", "equivalent_wavevectors": 2, "frequency_cm-1": 35, "speed_km_per_s": 3.6, "lifetime_ps": 26, "percent_of_heat": 8.4}, {"branch": 1, "at": "q = (0, 1/7, 0)", "equivalent_wavevectors": 2, "frequency_cm-1": 27, "speed_km_per_s": 3.6, "lifetime_ps": 30, "percent_of_heat": 7.1}, {"branch": 2, "at": "q = (0, 0, 1/3)", "equivalent_wavevectors": 2, "frequency_cm-1": 39, "speed_km_per_s": 3.2, "lifetime_ps": 12, "percent_of_heat": 3.9}, {"branch": 1, "at": "q = (0, 1/7, 1/3)", "equivalent_wavevectors": 4, "frequency_cm-1": 43, "speed_km_per_s": 3.2, "lifetime_ps": 5.8, "percent_of_heat": 2.9}, {"branch": 4, "at": "q = (0, 1/7, 0)", "equivalent_wavevectors": 2, "frequency_cm-1": 67, "speed_km_per_s": 6.9, "lifetime_ps": 3.2, "percent_of_heat": 2.8}, {"branch": 2, "at": "q = (1/5, 0, −1/3)", "equivalent_wavevectors": 2, "frequency_cm-1": 46, "speed_km_per_s": 3.1, "lifetime_ps": 10, "percent_of_heat": 2.6}, {"branch": 2, "at": "q = (0, 2/7, 0)", "equivalent_wavevectors": 2, "frequency_cm-1": 60, "speed_km_per_s": 3.7, "lifetime_ps": 10, "percent_of_heat": 2.2}, {"branch": 2, "at": "q = (1/5, 1/7, 0)", "equivalent_wavevectors": 4, "frequency_cm-1": 42, "speed_km_per_s": 3.9, "lifetime_ps": 2.8, "percent_of_heat": 1.7}], "heat_capacity_weighted_anharmonic_linewidth_percent_of_frequency": 3.8, "cubic_forces_at_classical_thermal_displacements_percent_of_harmonic": 14, "four_phonon_percent_of_heat_carrying_phonons_scattering": 17, "tunnelling_percent_of_conductivity": 35}, "structure": {"cell": {"a": 7.357, "b": 6.221, "c": 10.271, "beta": 98.58}, "sites": [["Ca", "2e", 0.3386, 0.25, 0.8063], ["Mn", "2a", 0, 0, 0], ["Mn", "2e", 0.3223, 0.25, 0.226], ["Mn", "2e", 0.7662, 0.25, 0.4222], ["P", "2e", 0.2253, 0.25, 0.4947], ["P", "2e", 0.6748, 0.25, 0.1024], ["P", "2e", 0.7645, 0.25, 0.7466], ["O", "2e", 0.0484, 0.25, 0.3988], ["O", "2e", 0.1145, 0.25, 0.0902], ["O", "2e", 0.39, 0.25, 0.4176], ["O", "2e", 0.4907, 0.25, 0.018], ["O", "2e", 0.6312, 0.25, 0.2463], ["O", "2e", 0.8133, 0.25, 0.6084], ["O", "2e", 0.9408, 0.25, 0.8465], ["O", "4f", 0.212, 0.5462, 0.9122], ["O", "4f", 0.2457, 0.0586, 0.594], ["O", "4f", 0.3571, 0.5566, 0.2264]], "relaxed_in": "r²SCAN+U (U = 1.7 eV on Mn)", "starting_structure": "a calculated one from the Materials Project"}, "ground_state": {"method": "r²SCAN+U", "program": "dft", "energy_above_hull_meV_per_atom": 3, "magnetic_order": "ferromagnetic", "kind_of_order_is_decided_in_this_method": false}, "notes_on_the_results": {"notes": ["The direction of the lowest principal value lies 19° from a.", "The conductivity would be 26% higher without four-phonon scattering, and 2% lower in the relaxation-time approximation.", "Our own correction for the longest sound waves, which phono3py's mesh samples poorly, gives 9% of the conductivity.", "The grains' walls are taken to scatter every phonon. The conductivity in grains includes 0.71 W/(m K) of tunnelling, which was calculated again with the walls' scattering added to the modes' widths. The values by axis within one grain include tunnelling.", "Tunnelling isn't calculated again for the mean values without four-phonon scattering and with one isotope of each element, but is held at 0.71 W/(m K).", "By the fitted force constants, the lowest optical mode at Γ is 55 cm⁻¹, with 52% of its kinetic energy on Mn (47% on Mn2) and 39% on O (14% on O10); and the lowest mode of the waves that double the cell, at q = (1/2, 0, 1/2), is 32 cm⁻¹, with 42% of its kinetic energy on O (11% on O10), 37% on Mn (27% on Mn2) and 11% on Ca. Under 40 cm⁻¹ the fit can be off by tens of cm⁻¹, and can hide a weak instability. A mode can be low because its atoms are heavy, so these shares needn't show which atom is held most loosely.", "A separate calculation of its harmonic spectrum, by frozen waves, found no imaginary mode at its own wavevectors.", "The remaining notes are on the crystal's structure and ground state.", "The magnetic order is undecided, since the lowest states are too close to rank with confidence.", "The gap depends on the order: in r²SCAN+U and on the same k-points, another state, with opposed spins and no net moment, has a gap that is 0.06 eV wider."]}, "run_times": {"this_property": ["Drawing of randomly displaced supercells: 5 s on 4 vCPUs (AMD EPYC).", "r²SCAN+U single point, 74 runs (spin-polarised): from 44 s (120 atoms, 2×2×2 k-mesh) to 11 min (200 atoms, 2×2×2 k-mesh) on 16 vCPUs, summing to 3.5 h.", "PBEsol+U single point, 2 runs (40 atoms, 18 k-points, spin-polarised): 50 to 53 s each on 4 vCPUs (Intel Xeon).", "PBEsol+U single point, 2 runs (40 atoms, spin-polarised): 42 s (80 k-points) and 47 s (96 k-points) on 16 vCPUs (Intel Xeon).", "PBEsol+U search for the lowest filling of the orbitals (40 atoms, 8 k-points, spin-polarised, light settings): 73 s on 4 vCPUs (Intel Xeon).", "PBEsol+U relaxation (40 atoms, 48 k-points, spin-polarised, 9 steps): 35 s on 16 vCPUs (AMD EPYC).", "PBEsol+U single point with band energies, 2 runs (40 atoms, 80 k-points, spin-polarised): 52 s (bands at 6 k-points) and 2.7 min (bands at 99 k-points) on 16 vCPUs (Intel Xeon).", "PBEsol+U DFPT permittivity and Born charges with their ground state (40 atoms, 80 k-points, further k-points of its own for the field's response, spin-polarised): 9.2 min on 16 vCPUs (Intel Xeon).", "phono3py and FourPhonon, phonon Boltzmann transport with three-phonon scattering and randomly sampled four-phonon processes, after a fit of force constants to given forces (40 atoms, 105 three-phonon q-points): 13 min on 16 vCPUs (AMD EPYC).", "Together these used 63 vCPU-hours."]}}